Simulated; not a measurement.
{"formula": "Hf3Ni4As4", "space_group": "Pm", "property": "band gap", "method": {"name": "HSE06, without phonons or spin–orbit coupling, but for the values that name the coupling", "program": "dft", "known_error": "In our tests HSE06 closed several narrow gaps, of up to 0.3 eV, and an optical one of 0.75 eV. A zero can also be false where the real crystal has a lower symmetry."}, "structure": {"cell": {"a": 6.382, "b": 3.789, "c": 7.182, "beta": 90.08}, "sites": [["Hf", "1a", 0, 0, 0], ["Hf", "1a", 0.491, 0, 0.1343], ["Hf", "1b", 0.5443, 0.5, 0.5119], ["Ni", "1a", 0.4032, 0, 0.7605], ["Ni", "1a", 0.877, 0, 0.378], ["Ni", "1b", 0.1729, 0.5, 0.2605], ["Ni", "1b", 0.6562, 0.5, 0.8818], ["As", "1a", 0.2467, 0, 0.4523], ["As", "1a", 0.7853, 0, 0.6952], ["As", "1b", 0.2774, 0.5, 0.9221], ["As", "1b", 0.7887, 0.5, 0.1989]], "relaxed_in": "r²SCAN", "starting_structure": "a calculated one from the Open Quantum Materials Database"}, "values": {"band_gap_eV": 0.0, "band_gap_with_spin_orbit_eV": 0.0}, "ground_state": {"method": "r²SCAN", "program": "dft", "energy_above_hull_meV_per_atom": 6, "band_gap_eV": 0.0, "band_gap_with_spin_orbit_eV": 0.0, "magnetic_order": "none"}, "notes_on_the_results": {"notes": ["The valence and conduction bands overlap, by at least 0.43 eV.", "When HSE06 is made self-consistent with spin–orbit coupling, any gap is still under 0.05 eV."]}, "run_times": {"this_property": ["HSE06 single point with band energies (11 atoms, 105 k-points, bands at 16 k-points): 43 s on 16 vCPUs (AMD EPYC).", "HSE06+SOC single point with band energies (11 atoms, 105 k-points, bands at 4 k-points): 8.1 min on 32 vCPUs (Intel Xeon).", "Together these used 4.5 vCPU-hours."]}}